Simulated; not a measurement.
{"formula": "Pd5SnAs", "space_group": "P4/mmm", "property": "surface energy and work function", "of": {"face": "(1 0 0)", "terminations": ["Pd3As, with Pd2Sn at 2.01 Å beneath it as cut", "Pd2Sn, with Pd3As at 2.01 Å beneath it as cut"]}, "method": {"name": "r²SCAN on a slab", "program": "dft", "known_error": "In our r²SCAN tests, work functions were 0.2 eV too low on average and up to 0.7 (37 faces of 16 crystals), and five elements' mean surface energies within 21% of measurement; compounds' are untested."}, "notes": ["The surface stress is rough: in our test on one face of a metal, it went from 0.8 to 1.9 N/m with the mesh and the thickness.", "The cut breaks 21.2 Pd–Pd (2.85 Å), 14.2 Pd–Sn (2.85 Å) and 7.1 Pd–As (2.51 Å) bonds per nm², for the two new faces together.", "The slab's two sides differ, so its energy and stress are their means, and any pair of numbers is in the order of the terminations.", "The slab is bare and stoichiometric. A learned potential (PET-OMat) chose its cut and starting positions, from which r²SCAN relaxed it, with its middle held. A reconstruction may have been missed, and no other thickness was tried.", "The values leave out spin–orbit coupling."], "values": {"mean_surface_energy_J_per_m2": 1.2, "work_function_eV": [4.77, 4.29], "mean_tensile_surface_stress_averaged_over_directions_N_per_m": 1.1, "outer_atoms_move_out_from_slab_middle_A": [{"Pd": -0.12, "As": 0.05}, {"Pd": -0.07, "Sn": -0.03}]}, "structure": {"cell": {"a": 4.026, "c": 7.019}, "sites": [["Pd", "1a", 0, 0, 0], ["Pd", "4i", 0, 0.5, 0.2872], ["Sn", "1c", 0.5, 0.5, 0], ["As", "1b", 0, 0, 0.5]], "relaxed_in": "r²SCAN", "starting_structure": "a calculated one, made by putting other elements into a structure from the Materials Project or the Crystallography Open Database and relaxing it with the learned potential PET-OMat", "slab": {"atoms": 28, "thickness_A": 16.1, "surface_cell": {"a": 4.03, "b": 7.02, "gamma": 90.0}}}, "ground_state": {"method": "r²SCAN", "program": "dft", "energy_above_hull_meV_per_atom": 0, "magnetic_order": "none"}, "notes_on_the_results": {"notes": ["Another cut of this face gives 1.18 J/m²."]}, "run_times": {"this_property": ["The learned potential PET-OMat, first guess at the structure, which DFT may not use (7 atoms): 9 s on 4 vCPUs (AMD EPYC).", "The learned potential PET-OMat, screening and relaxations of candidate slabs, 3 runs (at most 112 atoms): from 38 s (1 face) to 4.0 min (13 faces) on 16 vCPUs (AMD EPYC), summing to 5.3 min.", "r²SCAN relaxation in a fixed cell, 4 runs (cell with vacuum): from 28 s (28 atoms, 54 k-points, 4 steps) to 71 s (56 atoms, 27 k-points, 4 steps) on 16 vCPUs, summing to 3.5 min.", "r²SCAN single point, 6 runs: from 17 s (28 atoms, 100 k-points, cell with vacuum) to 3.0 min (56 atoms, 56 k-points, cell with vacuum) on 16 vCPUs, summing to 6.0 min.", "r²SCAN single point, 2 runs (7 atoms): 94 s (1,904 k-points) and 1.9 min (1,800 k-points) on 4 vCPUs (Intel Xeon).", "Together these used 4.2 vCPU-hours.", "These runs were for 4 cuts of its faces together."]}}